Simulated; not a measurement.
{"formula": "Li2SO4·H2O", "space_group": "P2_1", "property": "electronic permittivity and Born charges", "method": {"name": "HSE06 perturbation theory, with the ions held, on the structure from r²SCAN", "program": "dft", "known_error": "In our tests of HSE06 on 19 crystals without moments, the electronic permittivity was typically 2% from the measured one, and at worst 35% too low, but no tested crystal was molecular or hydrogen-bonded."}, "notes": ["The indices and the reflectance, at normal incidence, hold well below the gap and above the vibrations, and the polarisability is by Clausius and Mossotti's relation. A single permittivity is a mean over directions, and the single index and the reflectance follow from the mean electronic permittivity. The principal indices are listed lowest first, and the birefringence is their spread.", "Tensors have x along a and y in the plane of a and b, and a Born tensor is that of the atom at its site's listed position, with a row for each direction of the field. An element's sites are numbered in the structure's order.", "The structure's stability wasn't tested in HSE06.", "The remaining notes are on the crystal's structure and ground state.", "The gap in r²SCAN is typically 20 to 30% too narrow, by our tests."], "structure": {"cell": {"a": 5.457, "b": 4.822, "c": 8.134, "beta": 107.04}, "sites": [["Li", "2a", 0.0593, 0, 0.3953], ["Li", "2a", 0.1958, 0.51, 0.0067], ["H", "2a", 0.4714, 0.8897, 0.3152], ["H", "2a", 0.4926, 0.633, 0.5489], ["S", "2a", 0.2088, 0.0125, 0.7918], ["O", "2a", 0.0649, 0.1243, 0.6209], ["O", "2a", 0.1025, 0.1336, 0.9241], ["O", "2a", 0.1759, 0.707, 0.7899], ["O", "2a", 0.4136, 0.9631, 0.4088], ["O", "2a", 0.481, 0.0868, 0.8289]], "relaxed_in": "r²SCAN", "starting_structure": "a measured one from the Crystallography Open Database"}, "values": {"electronic_permittivity": 2.15, "refractive_index": 1.47, "principal_refractive_indices": [1.451, 1.468, 1.482], "birefringence": 0.031, "reflectance_below_the_gap": 0.036, "electronic_polarisability_Å3_per_formula_unit": 6.78, "electronic_permittivity_tensor": [[2.12, 0, -0.02], [0, 2.2, 0], [-0.02, 0, 2.14]], "born_charges_e": [{"site": "Li1", "mean": 1.05, "tensor": [[0.98, 0.01, 0.08], [-0.05, 1.08, -0.09], [0.05, 0.11, 1.1]]}, {"site": "Li2", "mean": 1.09, "tensor": [[1.15, -0.03, 0.05], [0.05, 1.06, -0.08], [-0.04, 0.11, 1.07]]}, {"site": "H1", "mean": 0.53, "tensor": [[0.47, -0.23, -0.17], [-0.15, 0.6, 0.2], [-0.1, 0.18, 0.54]]}, {"site": "H2", "mean": 0.52, "tensor": [[0.34, -0.01, 0.01], [-0.05, 0.73, -0.22], [0.03, -0.22, 0.49]]}, {"site": "S", "mean": 3.41, "tensor": [[3.35, 0.03, -0.01], [0.13, 3.48, 0.04], [-0.04, -0.01, 3.39]]}, {"site": "O1", "mean": -1.4, "tensor": [[-0.99, 0.15, -0.23], [0.12, -1.23, 0.33], [-0.23, 0.36, -1.99]]}, {"site": "O2", "mean": -1.41, "tensor": [[-1.48, 0.22, 0.51], [0.22, -1.27, -0.33], [0.57, -0.35, -1.48]]}, {"site": "O3", "mean": -1.41, "tensor": [[-0.94, -0.17, -0.02], [-0.24, -2.2, -0.03], [0.01, 0, -1.07]]}, {"site": "O4", "mean": -0.99, "tensor": [[-0.87, 0.15, 0.05], [0.09, -1.17, -0.08], [0, -0.12, -0.94]]}, {"site": "O5", "mean": -1.4, "tensor": [[-2.0, -0.32, -0.27], [-0.33, -1.09, 0], [-0.24, 0.07, -1.09]]}]}, "measured": ["Measured: refractive index 1.487 (at 589 nm, greatest principal value).", "Measured: refractive index 1.4876 (single crystal, at 404.7 nm, middle principal value, 298 K).", "Measured: refractive index 1.4466 (single crystal, at 1709 nm, least principal value, 298 K).", "Measured: size of the birefringence 0.025 (single crystal, at 532 nm)."], "ground_state": {"method": "r²SCAN", "program": "dft", "energy_above_hull_meV_per_atom": 0, "magnetic_order": "none"}, "run_times": {"this_property": ["HSE06 single point (20 atoms, 12 k-points): 9 s on 16 vCPUs (AMD EPYC).", "HSE06 DFPT permittivity and Born charges with their ground state (20 atoms, 12 k-points, further k-points of its own for the field's response): 38 s on 16 vCPUs (AMD EPYC).", "Together these used 13 vCPU-minutes."]}}